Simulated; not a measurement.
{"what": "the Al 2p XPS line, atom by atom", "series": ["the Al 2p line in this stack, by the atom's bonds and depth, with typical atoms of the commonest and the most unlike bondings"], "stack": "Al₂O₃ on In-terminated InP(001)", "model": "The clean cell has 262 atoms and is 11.8 × 11.8 Å in the plane. It repeats 19 Å of InP and 13 Å of amorphous Al₂O₃, with no vacuum. The cell is a periodic stack of 19 Å of InP(001), at its own r²SCAN lattice in the plane, and 13 Å of amorphous Al₂O₃, of about 3.2 g/cm³. The channel's two faces have 34 In–O and 2 In–H bonds. The film has just enough oxygen to close every shell. The learned potentials NEP89 and PET-MAD melted the film and cooled it over about 140 ps, with restraints that kept the faces' chosen bonds, the layers and a small dipole, and kept it from crystallising. It was chosen from several such quenches for a clean gap and a weak field in the channel, in r²SCAN, as Al₂O₃ on cation-terminated In₀.₅Ga₀.₅As(001), whose elements were then changed. r²SCAN made and undid 12 defects in it, to let it settle, and relaxed its atoms and its period. A real interface has many local structures, and this is only one model. The disorder of so small a cell leaves a built-in field of about 0.5 V/nm in the film, in HSE06, which shifts its levels with depth.", "method": "XPS binding energies by ΔSCF in VASP 6.6.1, with plane waves to 420 eV and PAW potentials, in the screened hybrid HSE06, the meta-GGA r²SCAN and the GGA PBEsol, each self-consistent. A binding energy is the total energy with one core electron taken from one atom, less the ground state's, with the atoms held. The valence electrons relax about the hole. The hole is spherical and has no spin, and the other core electrons are frozen, so there are no multiplets, spin–orbit splittings, satellites or widths. The structures were relaxed beforehand in our DFT code's HSE06. The runs have the one k-point (¼, ¼, ¼). The electron leaves the cell, and the hole's periodic images are removed by this study's own solution of Komsa and Pasquarello's model, with the layers' calculated optical permittivities. That leaves a lone hole at its nearest interface, with the thick layer on each side going on for ever, and with any layer of under 8.5 Å between them as it is. No layer has free carriers. The PAW files are Al_GW, H, In_d, O and P_GW. VASP's warning from BRMIX comes once, as a charged cell's run starts from neutral atoms' densities, and is harmless there. Where mixing didn't settle, a run went on by direct minimisation, and any error from FEXCP is that first try's.", "known_errors": "Against measurements, this study's HSE06 values (r²SCAN's at metals) were off on average by 0.32 eV (28.4%) in 55 shifts of atoms at interfaces or defects (with the right sign in 50 of the 51 of 0.3 eV or more), 0.33 eV (12.1%) in 16 shifts between layers (with the right sign in 16 of the 16 of 0.3 eV or more) and 0.42 eV (42% of a typical shift of 1 eV) in 38 lines counted from another element's or from a metal's Fermi level. Our marks are 25% with nine right signs in ten for each of the first two groups, and 0.5 eV for the third. By those, the first misses. Without GeO₂'s values, whose miss led us to change Ge's PAW file, the first group was 0.29 eV (26.6%) off, and the first misses. 49 more measured values have no calculated one. A measured peak's assignment to a bonding is itself often inferred, and some were measured on another shell, as Ga's and Ge's 3d. As a test of the frozen core, HSE06's shifts between gas molecules were set against all-electron ΔSCF in PySCF: Al 2p was, on average over 2 shifts, 0.15 eV (12%) off. In r²SCAN, a cell of twice the area moved six shifts in three clean stacks by up to 0.04 eV (4% of a shift of 1 eV), and a 4 × 4 mesh of k-points by up to 0.01. A shift between two layers includes this model's interface dipole. Its error can only be judged from the band offsets, which have the functional's own error too. In our DFT code's HSE06 its barrier for electrons from the valence edge of InP into amorphous Al₂O₃, as a mean over its interfaces, is 0.16 eV (4%) over the median of 2 laboratories' measurements, which span 0.6 eV.", "conventions": "A shift is positive where the binding energy is higher, and counts from a layer's mean line in the clean stack: Al 2p from that of the amorphous Al₂O₃. A mean line is that of the layer's regular inner atoms, with their mean initial state and the mean screening of up to three of them. A shift's initial-state part is that of the core's Kohn–Sham level in the ground state, and its final-state part is the rest, which comes from how the hole is screened. Each binding energy is calculated as a difference from the same line in a gas, and put on an absolute scale by the measured Al 2p at 79.33 eV in Al(C₅H₇O₂)₃ (as given in Schaaf, Lawrence Berkeley Laboratory preprint LBL-4176, 1975, on an old scale that is probably about 0.2 eV low). A shift uses no measured value. The valence edge of InP is its bulk's, at the layer's middle in the clean stack, in each functional's own bands, and a crystal's includes spin–orbit coupling. Its distance from this cell's last filled level is our DFT code's, with r²SCAN's for PBEsol. A measurement from the Fermi level is higher by that level's height over the edge. An IAO charge is an atom's charge in our DFT code's intrinsic atomic orbitals, in HSE06, without the hole. Atoms keep their numbers in the clean stack. A depth counts from the plane that divides two layers, which an interface's own atoms can lie on either side of. Interface 1 is the upper cation-terminated (001) face of InP under Al₂O₃. Interface 2 is the lower cation-terminated (001) face of InP under Al₂O₃.", "mean_lines": [{"line": "Al 2p", "layer": "amorphous Al₂O₃", "inner_atoms": 35, "of_which_a_hole_counts_in_the_mean": 3, "shift_eV": "the zero", "Al 2p binding energy from the valence edge of InP, eV": {"HSE06": 73.42, "r²SCAN": 73.67, "PBEsol": 73.84}, "standard_deviation_of_their_initial_state_shifts_in_PBEsol_eV": 0.31, "slope_of_the_layer's_initial_state_shifts_along_z_in_PBEsol_eV_per_nm": -0.37, "part of the line that is screening by the other layers, in the continuum model, eV": -0.17}], "atoms_with_a_hole": [{"atom": "Al143", "place": "1.1 Å into the amorphous Al₂O₃ from interface 1", "bonds_angstrom": {"O105": 1.746, "O162": 1.755, "O238": 1.778, "O112": 1.838}, "iao_charge": 1.32, "Al 2p shift, eV": {"HSE06": -0.19, "r²SCAN": -0.21, "PBEsol": -0.21}, "parts_of_PBEsol's_shift_eV": {"initial_state": -0.01, "final_state": -0.2}}, {"atom": "Al210", "place": "2.1 Å into the amorphous Al₂O₃ from interface 1", "bonds_angstrom": {"O113": 1.841, "O167": 1.907, "O217": 1.921, "O110": 1.925, "O134": 1.98, "O176": 2.004}, "iao_charge": 1.27, "Al 2p shift, eV": {"HSE06": -0.02, "r²SCAN": -0.01, "PBEsol": -0.06}, "parts_of_PBEsol's_shift_eV": {"initial_state": 0.14, "final_state": -0.2}}, {"atom": "Al168", "place": "6.2 Å into the amorphous Al₂O₃ from interface 1", "bonds_angstrom": {"O191": 1.745, "O261": 1.786, "O259": 1.812, "O192": 1.82}, "iao_charge": 1.36, "Al 2p shift, eV": {"HSE06": 0.18, "r²SCAN": 0.18, "PBEsol": 0.18}, "parts_of_PBEsol's_shift_eV": {"initial_state": 0.1, "final_state": 0.08}}, {"atom": "Al151", "place": "5.5 Å into the amorphous Al₂O₃ from interface 2", "bonds_angstrom": {"O253": 1.8, "O185": 1.803, "O131": 1.848, "O129": 1.885, "O160": 1.905}, "iao_charge": 1.31, "Al 2p shift, eV": {"HSE06": 0.0, "r²SCAN": 0.01, "PBEsol": 0.0}, "parts_of_PBEsol's_shift_eV": {"initial_state": -0.05, "final_state": 0.05}}, {"atom": "Al193", "place": "4.5 Å into the amorphous Al₂O₃ from interface 2", "bonds_angstrom": {"O240": 1.856, "O158": 1.884, "O239": 1.9, "O219": 1.942, "O178": 1.963}, "iao_charge": 1.33, "Al 2p shift, eV": {"HSE06": 0.38, "r²SCAN": 0.38, "PBEsol": 0.35}, "parts_of_PBEsol's_shift_eV": {"initial_state": 0.36, "final_state": -0.01}}, {"atom": "Al142", "place": "3.5 Å into the amorphous Al₂O₃ from interface 2", "bonds_angstrom": {"O262": 1.733, "O249": 1.808, "O153": 1.83, "O243": 1.899, "O205": 1.92}, "iao_charge": 1.32, "Al 2p shift, eV": {"HSE06": -0.49, "r²SCAN": -0.47, "PBEsol": -0.46}, "parts_of_PBEsol's_shift_eV": {"initial_state": -0.42, "final_state": -0.04}}, {"atom": "Al161", "place": "1.5 Å into the amorphous Al₂O₃ from interface 2", "bonds_angstrom": {"O236": 1.707, "O119": 1.751, "O124": 1.774, "O216": 1.801}, "iao_charge": 1.32, "Al 2p shift, eV": {"HSE06": -0.59, "r²SCAN": -0.6, "PBEsol": -0.56}, "parts_of_PBEsol's_shift_eV": {"initial_state": -0.42, "final_state": -0.14}}], "agreement_of_the_functionals_on_those_shifts": {"margin": 0.1, "all methods": {"on_each_atom's_sign": {"agree": 5, "disagree": 0, "too_close_to_tell": 2}, "on_each_pair's_order": {"agree": 19, "disagree": 0, "too_close_to_tell": 2}}, "r²SCAN against HSE06": {"on_each_atom's_sign": {"agree": 5, "disagree": 0, "too_close_to_tell": 2}, "on_each_pair's_order": {"agree": 19, "disagree": 0, "too_close_to_tell": 2}, "mean_difference": 0.00143, "mean_absolute_difference_as_percent_of_the_mean_size": 3.8, "mean_absolute_difference_in_changes_between_atoms_as_percent_of_their_mean_size": 3.8}, "PBEsol against HSE06": {"on_each_atom's_sign": {"agree": 5, "disagree": 0, "too_close_to_tell": 2}, "on_each_pair's_order": {"agree": 19, "disagree": 0, "too_close_to_tell": 2}, "mean_difference": -0.00429, "mean_absolute_difference_as_percent_of_the_mean_size": 8.1, "mean_absolute_difference_in_changes_between_atoms_as_percent_of_their_mean_size": 7.9}}, "PBEsol's initial-state shifts of all the Al atoms, with no hole": [{"layer": "amorphous Al₂O₃", "bonded_to": "four O", "atoms": 30, "mean_eV": -0.12, "range_eV": [-0.73, 0.49]}, {"layer": "amorphous Al₂O₃", "bonded_to": "five O", "atoms": 26, "mean_eV": 0.01, "range_eV": [-0.55, 0.57]}, {"layer": "amorphous Al₂O₃", "bonded_to": "six O", "atoms": 2, "mean_eV": 0.18, "range_eV": [0.14, 0.21]}], "median minutes for one hole on 32 CPUs, with each functional starting from the last one's orbitals": {"PBEsol": 5.7, "r²SCAN": 7.2, "HSE06": 40.4}, "run_times": ["single points of the ground state in VASP, in PBEsol, then r²SCAN, then HSE06 (262 atoms): 5,622 s on 32 vCPUs (AMD EPYC).", "single points with a core hole in VASP, in PBEsol, then r²SCAN, then HSE06, 7 runs (262 atoms): 2,275 to 3,382 s each on 32 vCPUs (AMD EPYC)."]}